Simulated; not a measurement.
{"conductor": "NiSi2 (fluorite)", "space_group": "Fm-3m (225)", "shape": "a free-standing (111) film with both faces ending in Si that, as cut, lies 0.78 Å above the next layer, of Ni", "atoms_in_the_bare_cut's_repeat": "Ni2Si4", "cover_on_the_upper_face": "Cl", "nominal_thickness_nm_at_r²SCAN's_lattice": 0.62, "series": ["The (111) films of NiSi2 (fluorite) with both faces ending in Si that, as cut, lies 0.78 Å above the next layer, of Ni, with Cl on the upper face", "Covers on the 0.62 nm (111) film of NiSi2 (fluorite) with both faces ending in Si that, as cut, lies 0.78 Å above the next layer, of Ni"], "about": "The ballistic conductance counts the channels that are open along the current, with the atoms at rest. It's the most that this perfect periodic structure could pass, with ideal contacts, and isn't a resistivity: a real line conducts far less once it's longer than a mean free path, and roughness can scatter its surface's states most.", "method": "Plane-wave PAW DFT in VASP, in r²SCAN, PBEsol and RPBE, at 450 eV, with the datasets Si, Cl and Ni, about 13 Å of vacuum and no dipole correction. The structure is r²SCAN's, and in PBEsol and RPBE it's scaled evenly to that method's own bulk volume, without being relaxed again. The self-consistent run, which gives the work function, has a Gaussian smearing of 0.06 eV, and k-points that span 60 Å or more. In its fixed potential we took the bands and their slopes at 565 k-points in r²SCAN, on a mesh that is 3 times as fine near the Fermi level. Our own script then continued each level linearly across its cell of that mesh, found the chemical potential at 300 K, and averaged the number of open channels over the electrons' energies. The bulk's values are calculated likewise, along the same direction. The nominal thickness is that of a layer that holds the conductor's atoms at the bulk's mean volume for an atom. The adsorption energy is over the bare film and half of a molecule of Cl2, at 0 K and with no zero-point energy, so a negative one binds. 1 fΩ m² is 10⁻¹⁵ Ω m², and one quantum is 77.5 µS.", "structure_found_by": "It's a flat cut through the crystal. It keeps r²SCAN's bulk lattice along its plane, in the shortest repeat. PBEsol relaxed all its atoms, both as cut and from a shaken start with no symmetry. The shaken one ended no lower, to within 4 meV, so r²SCAN then relaxed the other. Longer repeats and other packings weren't searched, so it needn't be the lowest form, and a real film might reconstruct or break up. One Cl atom in each repeat was then set on the upper face at 6 places in turn, and the whole film was shaken and relaxed in PBEsol. Those ended up to 0.00 eV apart, and r²SCAN relaxed the lowest, in any symmetry that it nearly had and that cost it no energy. Other coverages, other orders and starts beneath the face weren't tried. The cover has one atom in each repeat of the bare film, or 8.0 per nm². It's perfectly ordered, so it changes the bands but scatters nothing. Its atoms lie 3.8 Å apart, in rows that are 3.3 Å apart and run at 60° to [10-1] and 30° to [1-21]. r²SCAN's relaxation has 0.1 eV of smearing, and k-points that span 40 Å or more. With those it also tried a start with parallel moments and one with mixed signs. No moment of 0.1 μB stayed that lowers the cell by 3 meV, so the final runs start with no spin. r²SCAN was also searched again with its final run's settings, from parallel and mixed moments, and the lowest settled state is taken if it's over 3 meV lower, in that method alone and with no further relaxation. The bare film, with which it's compared, is magnetic in r²SCAN.", "tests": "Our sums gave free electrons' exact conductance within 1% in one, two and three dimensions, but they can miscount at a node or a small gap, usually upwards, unless the mesh there is very fine. Several metals' bulk conductances are within about 1% of those that a second code, our DFT code, gave by another method, and CoSi's and CuAl2's within 3%. A finer mesh moved most tested bulks' by at most about 1%. In seven films, of Cu, Ru, Mo, NiAl, MoP, CoSi and NbAs, a cutoff of 600 eV, 5 Å more vacuum, denser k-points or a finer mesh for the bands moved r²SCAN's conductance by at most 1.1%, its excess energy by 0.4% and its work function by 0.03 eV (0.7%). ", "lab_check": "The conductance hasn't been checked against measurements. The work functions missed our check, on 24 clean faces of ten elements, in films of 1.5 nm or more, against Derry, Kern and Worth's recommended values (as arXiv:1902.07811 quotes them). On average r²SCAN's were 0.28 eV (5.9%) off, PBEsol's 0.20 eV (4.2%) and RPBE's 0.41 eV (8.7%), mostly too low, where our mark was 5%. Their changes between faces were 38 to 43% off, against a mark of 35%, though about 89% had the right sign.", "doubts": ["Some of these results are doubtful; see the notes after them."], "results": {"r²SCAN": {"ballistic_conductance_along": {"[10-1]": {"in_quanta_of_2e2_over_h_per_nm_of_width": 5.59, "per_area_of_the_cross_section_per_fOhm_m2": 0.697, "the_bulk's_per_fOhm_m2": 0.551, "over_the_bulk's": 1.27, "over_the_bare_film's": 1.25, "quanta_with_the_chemical_potential_shifted_by_eV": {"-0.2": 6.6, "-0.1": 7.45, "+0.1": 3.9, "+0.2": 3.53}, "conductivity_over_the_bulk's_if_all_states_had_one_lifetime": 1.16}, "[1-21]": {"in_quanta_of_2e2_over_h_per_nm_of_width": 5.64, "per_area_of_the_cross_section_per_fOhm_m2": 0.703, "the_bulk's_per_fOhm_m2": 0.572, "over_the_bulk's": 1.23, "over_the_bare_film's": 1.27, "quanta_with_the_chemical_potential_shifted_by_eV": {"-0.2": 6.63, "-0.1": 7.45, "+0.1": 3.95, "+0.2": 3.6}, "conductivity_over_the_bulk's_if_all_states_had_one_lifetime": 1.16}}, "density_of_states_at_the_chemical_potential_per_eV_and_atom_of_the_conductor": 0.527, "the_bulk's_density_of_states": 0.272, "mean_of_the_two_faces'_work_functions_eV": 5.65, "adsorption_energy_eV_per_atom": -2.0}, "PBEsol": {"lengths_scaled_by": 1.0016, "ballistic_conductance_along": {"[10-1]": {"in_quanta_of_2e2_over_h_per_nm_of_width": 5.59, "per_area_of_the_cross_section_per_fOhm_m2": 0.696, "the_bulk's_per_fOhm_m2": 0.584, "over_the_bulk's": 1.19, "over_the_bare_film's": 1.06, "quanta_with_the_chemical_potential_shifted_by_eV": {"-0.2": 6.55, "-0.1": 7.44, "+0.1": 3.92, "+0.2": 3.59}, "conductivity_over_the_bulk's_if_all_states_had_one_lifetime": 1.07}, "[1-21]": {"in_quanta_of_2e2_over_h_per_nm_of_width": 5.64, "per_area_of_the_cross_section_per_fOhm_m2": 0.702, "the_bulk's_per_fOhm_m2": 0.608, "over_the_bulk's": 1.15, "over_the_bare_film's": 1.06, "quanta_with_the_chemical_potential_shifted_by_eV": {"-0.2": 6.57, "-0.1": 7.44, "+0.1": 3.99, "+0.2": 3.67}, "conductivity_over_the_bulk's_if_all_states_had_one_lifetime": 1.07}}, "density_of_states_at_the_chemical_potential_per_eV_and_atom_of_the_conductor": 0.521, "the_bulk's_density_of_states": 0.29, "mean_of_the_two_faces'_work_functions_eV": 5.5, "adsorption_energy_eV_per_atom": -1.88}, "RPBE": {"lengths_scaled_by": 1.0172, "ballistic_conductance_along": {"[10-1]": {"in_quanta_of_2e2_over_h_per_nm_of_width": 5.47, "per_area_of_the_cross_section_per_fOhm_m2": 0.67, "the_bulk's_per_fOhm_m2": 0.595, "over_the_bulk's": 1.13, "over_the_bare_film's": 0.994, "quanta_with_the_chemical_potential_shifted_by_eV": {"-0.2": 6.28, "-0.1": 7.29, "+0.1": 3.84, "+0.2": 3.56}, "conductivity_over_the_bulk's_if_all_states_had_one_lifetime": 0.975}, "[1-21]": {"in_quanta_of_2e2_over_h_per_nm_of_width": 5.49, "per_area_of_the_cross_section_per_fOhm_m2": 0.673, "the_bulk's_per_fOhm_m2": 0.62, "over_the_bulk's": 1.08, "over_the_bare_film's": 0.991, "quanta_with_the_chemical_potential_shifted_by_eV": {"-0.2": 6.32, "-0.1": 7.26, "+0.1": 3.89, "+0.2": 3.63}, "conductivity_over_the_bulk's_if_all_states_had_one_lifetime": 0.975}}, "density_of_states_at_the_chemical_potential_per_eV_and_atom_of_the_conductor": 0.529, "the_bulk's_density_of_states": 0.3, "mean_of_the_two_faces'_work_functions_eV": 5.43, "adsorption_energy_eV_per_atom": -1.67}}, "agreement_on_the_conductance_per_area": {"[10-1]": {"range_across_methods_as_percent_of_their_mean": 4, "it_is": "above the bulk's in every method"}, "[1-21]": {"range_across_methods_as_percent_of_their_mean": 4, "it_is": "above the bulk's in every method"}}, "inside_the_film": {"about": "In r²SCAN. The shares of the conductance along [10-1] weigh each state by its projections on the atoms' spheres, which favour d orbitals.", "layers": 6, "spacings_of_the_top_layers_in_the_bulk_and_here_A": [[0.777, 0.94], [0.777, 0.611], [1.554, 1.662]], "the_cover": {"atoms_per_nm2": 8.0, "height_over_the_conductor's_highest_atom_A": 2.05, "bonds_within_1.25_times_its_shortest_A": {"Si": [2.05]}, "percent_of_the_conductance": 6.7}, "percent_of_the_conductance_by_layer_from_the_top": [["Si", 8.7], ["Ni", 31.1], ["Si", 7.0], ["Si", 7.5], ["Ni", 29.2], ["Si", 9.9]]}, "structure_in_r²SCAN": {"repeat_A": [[3.8064, 0.0, 0.0], [1.9032, 3.2965, 0.0]], "currents'_directions": {"[10-1]": [1.0, 0.0, 0.0], "[1-21]": [0.0, -1.0, 0.0]}, "atoms_A": [["Si", 0.005, -0.307, 7.433], ["Ni", 3.811, 1.891, 8.129], ["Si", 1.908, 0.792, 8.895], ["Si", 3.811, 1.891, 10.557], ["Ni", 1.908, 0.792, 11.168], ["Si", 0.005, -0.307, 12.108], ["Cl", 0.005, -0.307, 14.161]]}, "notes_on_the_results": {"doubts": ["Of the bare film. It has moments in r²SCAN, unlike the bulk in these runs. r²SCAN tends to overestimate a metal's moments, so they may be too large or spurious.", "Of the bare film. Only r²SCAN's values are of a state with spin, as the other methods' final runs have none, which is part of their spread.", "Of the bare film. ", "Of the bare film. In r²SCAN two starts ended in different states of the spins. "]}, "run_times": ["r²SCAN relaxation of a bulk crystal, in VASP, 2 runs (3 atoms): 15 to 37 s each on 16 vCPUs (Intel Xeon).", "r²SCAN bands of a bulk crystal, in VASP (3 atoms): 272 s on 32 vCPUs (AMD EPYC).", "PBEsol relaxation of a bulk crystal, in VASP, 2 runs (3 atoms): 10 to 131 s each on 16 vCPUs (AMD EPYC, Intel Xeon).", "PBEsol bands of a bulk crystal, in VASP (3 atoms): 109 s on 32 vCPUs (AMD EPYC).", "RPBE relaxation of a bulk crystal, in VASP, 2 runs (3 atoms): 12 to 18 s each on 16 vCPUs (AMD EPYC).", "RPBE bands of a bulk crystal, in VASP (3 atoms): 127 s on 32 vCPUs (AMD EPYC).", "PBEsol relaxation of a film, in VASP, 9 runs (6 to 7 atoms): 21 to 1,002 s each on 16 vCPUs (AMD EPYC, Intel Xeon).", "r²SCAN relaxation of a film, in VASP, 2 runs (6 to 7 atoms): 90 to 140 s each on 16 vCPUs (AMD EPYC, Intel Xeon).", "r²SCAN single point of a film, in VASP, 9 runs (6 to 7 atoms): 39 to 289 s each on 16 vCPUs (AMD EPYC, Intel Xeon).", "r²SCAN bands of a film, in VASP, 3 runs (6 to 7 atoms): 804 to 2,172 s each on 16 vCPUs (AMD EPYC).", "r²SCAN single point of a bulk crystal, in VASP (3 atoms): 130 s on 16 vCPUs (AMD EPYC).", "PBEsol bands of a film, in VASP, 2 runs (6 to 7 atoms): 396 to 608 s each on 16 vCPUs (AMD EPYC, Intel Xeon).", "PBEsol single point of a bulk crystal, in VASP (3 atoms): 58 s on 16 vCPUs (AMD EPYC).", "RPBE bands of a film, in VASP, 2 runs (6 to 7 atoms): 441 to 590 s each on 16 vCPUs (AMD EPYC).", "RPBE single point of a bulk crystal, in VASP (3 atoms): 33 s on 16 vCPUs (Intel Xeon).", "PBEsol relaxation of a film, in VASP, which ended unfinished, 2 runs (7 atoms): 999 to 1,031 s each on 16 vCPUs (AMD EPYC).", "r²SCAN relaxation of a molecule, in VASP, 2 runs (2 atoms): 20 to 36 s each on 16 vCPUs (Intel Xeon).", "r²SCAN single point of a molecule, in VASP (2 atoms): 18 s on 16 vCPUs (AMD EPYC).", "PBEsol single point of a film, in VASP (6 atoms): 27 s on 16 vCPUs (AMD EPYC).", "PBEsol relaxation of a molecule, in VASP, 2 runs (2 atoms): 10 to 11 s each on 16 vCPUs (Intel Xeon).", "PBEsol single point of a molecule, in VASP (2 atoms): 6 s on 16 vCPUs (Intel Xeon).", "RPBE single point of a film, in VASP (6 atoms): 30 s on 16 vCPUs (AMD EPYC).", "RPBE relaxation of a molecule, in VASP, 2 runs (2 atoms): 8 to 14 s each on 16 vCPUs (AMD EPYC).", "RPBE single point of a molecule, in VASP (2 atoms): 9 s on 16 vCPUs (AMD EPYC)."]}